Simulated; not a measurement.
{"formula": "K3BiO3", "space_group": "I-43m", "property": "elastic stiffness", "method": {"name": "r²SCAN, from the stresses under strains of about 1% with the atoms relaxed, at 0 K", "program": "dft", "known_error": "In our tests of r²SCAN on semiconductors and insulators without moments, the bulk modulus was typically 6% from the measured one (167 crystals), and the shear modulus 4%, mostly too high (57)."}, "notes": ["The constants are the independent ones, in Voigt's notation.", "The first three moduli are a polycrystal's, as Hill's means of Reuss's and Voigt's bounds, and they give the sound speeds and the Debye temperature. The hydrostatic bulk modulus is a single crystal's, in the limit of zero pressure. The minimum conductivity is Cahill's estimate of what vibrations alone would carry in the same solid fully disordered, at high temperature, and isn't the crystal's.", "An elastically stable crystal can still have unstable vibrations.", "The values leave out spin–orbit coupling.", "The remaining notes are on the crystal's structure and ground state.", "With spin–orbit coupling a gap in r²SCAN is usually too narrow, so it needn't be nearer the real one than the gap without."], "caution": "The crystal's structure or ground state is in some doubt; see the notes after the results.", "structure": {"cell": {"a": 10.69}, "sites": [["K", "24g", 0.1217, 0.1217, 0.3944], ["Bi", "8c", 0.3522, 0.3522, 0.3522], ["O", "24g", 0.1321, 0.1321, 0.6592]], "relaxed_in": "r²SCAN", "starting_structure": "a calculated one from the Materials Project"}, "values": {"bulk_modulus_GPa": 29.3, "shear_modulus_GPa": 15.9, "young_modulus_GPa": 40.4, "poisson_ratio": 0.27, "elastically_stable": true, "elastic_constants_GPa": {"C11": 54.9, "C12": 16.5, "C44": 14.0}, "density_g_per_cm3": 4.07, "hydrostatic_bulk_modulus_GPa": 29.3, "bulk_modulus_bounds_GPa": [29.3, 29.3], "shear_modulus_bounds_GPa": [15.7, 16.1], "universal_anisotropy_index": 0.11, "bulk_over_shear_modulus": 1.84, "young_moduli_along_x_y_z_GPa": [47.3, 47.3, 47.3], "linear_compressibilities_along_x_y_z_per_TPa": [11.4, 11.4, 11.4], "longitudinal_sound_speed_km_per_s": 3.52, "transverse_sound_speed_km_per_s": 1.98, "mean_sound_speed_km_per_s": 2.2, "debye_temperature_K": 234, "minimum_lattice_thermal_conductivity_W_per_m_K": 0.53}, "ground_state": {"method": "r²SCAN", "program": "dft", "energy_above_hull_meV_per_atom": 0, "magnetic_order": "none"}, "notes_on_the_results": {"notes": ["The remaining notes are on the crystal's structure and ground state.", "Learned potentials relaxed some other structures of this formula and put them higher, and DFT didn't calculate them, so one may still be lower.", "Without spin–orbit coupling, a wide gap in r²SCAN of an oxide of Bi is typically within about 10% of the measured edge of absorption."]}, "run_times": {"this_property": ["r²SCAN relaxation in a fixed cell for the elastic constants, 3 runs (28 atoms, 32 k-points): from 23 s (3 steps) to 37 s (4 steps) on 16 vCPUs (AMD EPYC), summing to 96 s."]}}